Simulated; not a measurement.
{"formula": "TiIrP", "space_group": "Pnma", "property": "optical response and colour of a metal", "method": {"name": "r²SCAN", "program": "dft", "known_error": "In our tests on 21 metals, its reflectance near 633 nm missed the measured one by 4 percentage points in the median, but by 19 to 28 in copper, TiN and AuAl₂, and in an earlier test by 38 in VN."}, "notes": ["The spectrum is that of independent particles, without local fields or spin–orbit coupling. The free electrons' damping isn't calculated, but taken as 0.1 eV. The transitions between bands are smeared by 0.1 eV, and their lifetimes, which would smooth peaks and dips, are left out.", "A reflectance is a flat surface's at normal incidence, and the colour is that of its mirror reflection in daylight. They and ε are means over polarisations. The film is free-standing and has that mean ε, and the sunlight is AM1.5G. The sphere is far smaller than the wavelength, and a value for a range is a mean over photon energy.", "The lowest plasmon is taken as the first energy at which ε₁ rises through zero with an ε₂ under 2, or under 5 if that zero is sharp. The strongest peak of energy loss can lie far higher. Over 8 eV ε₁ often grazes zero, so the plasmon can be many eV wide, and another zero could have counted. Its energy hasn't been tested against measurement."], "values": {"unscreened_plasma_energy_of_free_electrons_eV": 1.56, "least_unscreened_plasma_energy_over_polarisations_eV": 1.25, "polarisation_of_plasmon_and_onset": "along a", "lowest_plasmon_eV": 22.45, "interband_onset_eV": null, "reflectance_percent": {"450 nm": 50, "550 nm": 53, "633 nm": 53, "650 nm": 54}, "permittivity_at_633_nm": {"ε1": 9.6, "ε2": 25}, "interband_ε2": {"0.5 eV": 44, "0.75 eV": 23, "1 eV": 23, "1.25 eV": 29, "1.5 eV": 36, "2 eV": 26, "3 eV": 17, "5 eV": 9.5}, "colour_CIELAB": {"L*": 78, "a*": 0, "b*": 3, "C*": 3}, "sunlight_absorbed_by_an_opaque_piece_percent": 46, "daylight_through_a_10_nm_film_percent": 18, "width_of_hyperbolic_range_eV": 0.0, "absorption_of_a_small_sphere_in_water_um2_per_um3": {"400 to 700 nm": 11, "700 to 1350 nm": 2.9}, "mean_interband_ε2_from_800_to_2500_nm": 30}, "structure": {"cell": {"a": 6.268, "b": 3.716, "c": 7.133}, "sites": [["Ti", "4c", 0.0265, 0.25, 0.1728], ["Ir", "4c", 0.1458, 0.25, 0.566], ["P", "4c", 0.2565, 0.25, 0.8769]], "relaxed_in": "r²SCAN", "starting_structure": "a calculated one, made by putting other elements into a structure from the Materials Project or the Crystallography Open Database and relaxing it with the learned potential PET-OMat"}, "ground_state": {"method": "r²SCAN", "program": "dft", "energy_above_hull_meV_per_atom": 0, "magnetic_order": "none"}, "notes_on_the_results": {"notes": ["The free electrons' plasma energy is 1.56 eV (1.8 along a, 1.6 along b and 1.2 along c). The plasmon is given for light polarised along a, where the crystal conducts best. That polarisation's ε₁ first rises through zero at 0.22 eV, but with an ε₂ of 57 that is too damped to count as a plasmon. The lowest zero that is sharp, or has little loss, is the plasmon at 22.45 eV.", "Up to 8 eV, the mean ε₂ of the transitions between bands has local peaks of 44 at 0.5 eV and 36 at 1.5 eV. For light polarised along a, the ε₂ of the transitions between bands is already over 1 at 0.3 eV, the lowest energy that is looked at, so no onset is given. A clear window, in which it stays under 1 just above the plasmon, is looked for only where the plasmon lies under 5 eV.", "At 633 nm, by axis, ε is 10 + 19i along a, 0.50 + 22i along b and 18 + 35i along c. Depending on the polarisation, it reflects 47% along a, 55% along b and 58% along c, a contrast of 11 points.", "The absorption of a small sphere of it in water has no strong, clear peak between 0.5 and 5 eV, but rises to 48 μm² per μm³ by 5 eV. The sphere's plasmon needs ε₁ near −3.5 and a small ε₂.", "From 4.14 eV to 5.92 eV, ε₁ is negative for one polarisation and positive for another, and that is the widest of several such stretches. But to count as hyperbolic it has to be larger in size than ε₂ in both, and no such range is 0.05 eV wide. Within that stretch it comes nearest at 4.58 eV, where ε is 1.0 + 11i along a, 3.5 + 12i along b and −3.8 + 12i along c."]}, "run_times": {"this_property": ["r²SCAN single point with independent-particle optics (12 atoms, 360 k-points, 180-point k-mesh for the optics, 161 bands, k·p interpolation between the k-points): 89 s on 4 vCPUs (AMD EPYC)."]}}